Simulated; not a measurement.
{"formula": "Sr6SeS5", "space_group": "C2/m", "property": "self-trapping of a carrier as a small polaron", "of": {"carrier": "hole"}, "method": {"name": "r²SCAN+rVV10 supercell at one k-point, searched from several distortions in PBEsol, with the carrier's self-interaction avoided by taking its energy from an orbital of the distorted, neutral cell and its forces from a run with a twentieth of it, and corrected for the cell's size", "program": "VASP 6.6.1, with our DFT code for the permittivities, and pydefect 0.10.1 for the correction", "known_error": "In 34 cases in oxides and halides, of which only three were free holes, it agreed with measurement on whether a carrier traps itself."}, "notes": ["A starting distortion around a single atom was calculated for S and Se, and for no other element.", "Only a few of the crystal's bonds and sites were distorted, so a trap elsewhere isn't ruled out.", "The remaining notes are on the crystal's structure and ground state.", "The gap in r²SCAN+rVV10 is typically 20 to 30% too narrow, by our tests."], "caution": "Some of these results are doubtful; see the notes after them.", "structure": {"cell": {"a": 7.416, "b": 12.844, "c": 7.414, "beta": 109.48}, "sites": [["Sr", "4i", 0.2543, 0, 0.7466], ["Sr", "8j", 0.2464, 0.3306, 0.7477], ["Se", "2a", 0, 0, 0], ["S", "2d", 0, 0.5, 0.5], ["S", "4g", 0, 0.3333, 0], ["S", "4h", 0, 0.1659, 0.5]], "relaxed_in": "r²SCAN+rVV10", "starting_structure": "a calculated one from the Alexandria database"}, "values": {"trapping_energy_eV": 0.0}, "ground_state": {"method": "r²SCAN+rVV10", "program": "our DFT code", "energy_above_hull_meV_per_atom": 4, "magnetic_order": "none"}, "notes_on_the_results": {"notes": ["The supercell has 48 atoms, and its images lie 11.3 Å apart. In that cell, at one mean-value k-point, away from Γ, VASP relaxed four starting distortions with PBEsol, and then with r²SCAN+rVV10 the lowest that stayed localised and the likeliest that didn't. In r²SCAN+rVV10, at that k-point, the undistorted cell's highest filled orbital is 70% on S and 26% on Se, counting only what lies within spheres about the atoms.", "No self-trapped hole was found. Held on a single Se (one with 6 Sr neighbours), it costs 0.03 eV more than a free hole at the valence-band top, and is on the verge of spreading out. So the trapping energy is given as 0, though that cost is within this method's error. A large polaron, wider than the cell, isn't ruled out."]}, "run_times": {"this_property": ["Our DFT code, r²SCAN single point, 2 runs (12 atoms): 9 s (3×3×3 k-mesh) and 21 s (5×5×5 k-mesh) on 4 vCPUs (AMD EPYC).", "Our DFT code, r²SCAN single point with band energies (12 atoms, 3×3×3 k-mesh, bands at 77 k-points): 9 s on 16 vCPUs (AMD EPYC).", "Our DFT code, r²SCAN single point with band energies, 2 runs (12 atoms, 3×3×3 k-mesh): 11 s (bands at 17 k-points) and 13 s (bands at 18 k-points) on 4 vCPUs (AMD EPYC).", "Our DFT code, r²SCAN DFPT Γ-point phonons, permittivity and Born charges with their ground state (12 atoms, 3×3×3 k-mesh, further k-points of its own for the field's response): 36 s on 16 vCPUs (AMD EPYC).", "pydefect, finite-size charge corrections, 6 runs: 2 to 3 s each on 4 vCPUs, summing to 13 s."]}}